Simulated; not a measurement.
{"formula": "La2In5Sn", "space_group": "Pbam", "property": "electric field gradients and quadrupole couplings", "method": {"name": "r²SCAN", "program": "dft", "known_error": "In our tests on 74 crystals, 83 quadrupole couplings of various elements lay typically 10% from the measured ones, and within 25% four times in five, though small ones can be far off."}, "notes": ["The gradients are for atoms at rest. Vzz is the tensor's principal value of largest size. A coupling is the size of eQVzz/h, for the isotope's tabulated quadrupole moment Q (Stone, IAEA, INDC(NDS)-0833, 2021). A site's number counts its element's sites in the structure's order.", "Spin–orbit coupling is left out, which can move the gradients at and beside In and Sn. In our tests it moved some heavy elements' by next to nothing, and Bi's in Bi₂Se₃ by over half."], "caution": "Some of these results are doubtful; see the notes after them.", "structure": {"cell": {"a": 6.79, "b": 13.538, "c": 4.736}, "sites": [["La", "4g", 0.2398, 0.378, 0], ["In", "2b", 0, 0, 0.5], ["In", "4g", 0.2385, 0.1285, 0], ["In", "4h", 0.0093, 0.7508, 0.5], ["Sn", "2d", 0, 0.5, 0.5]], "relaxed_in": "r²SCAN", "starting_structure": "a calculated one from the Alexandria database"}, "values": {"sites": {"La": {"Vzz_1e21_V_per_m2": 1.16, "asymmetry": 0.17, "isotope": "139La", "quadrupole_coupling_size_MHz": 5.78, "highest_NQR_line_MHz": 1.23}, "In1": {"Vzz_1e21_V_per_m2": 11.3, "asymmetry": 0.17, "Vzz_axis": "at 45° to its shortest bond (to In)", "isotope": "115In", "quadrupole_coupling_size_MHz": 211, "highest_NQR_line_MHz": 35.1}, "In2": {"Vzz_1e21_V_per_m2": 10.7, "asymmetry": 0.25, "Vzz_axis": "along c", "isotope": "115In", "quadrupole_coupling_size_MHz": 200, "highest_NQR_line_MHz": 33.2}, "In3": {"Vzz_1e21_V_per_m2": 11.0, "asymmetry": 0.06, "Vzz_axis": "at 45° to its shortest bond (to In)", "isotope": "115In", "quadrupole_coupling_size_MHz": 206, "highest_NQR_line_MHz": 34.4}, "Sn": {"Vzz_1e21_V_per_m2": 21.8, "asymmetry": 0.12}}}, "ground_state": {"method": "r²SCAN", "program": "dft", "energy_above_hull_meV_per_atom": 1, "magnetic_order": "none"}, "notes_on_the_results": {"notes": ["By Löwdin's projections, In1's p orbital along the axis of Vzz holds 0.53 electrons, and the two across it 0.68 each on average; In2's p orbital along the axis of Vzz holds 0.54 electrons, and the two across it 0.67 each on average; In3's p orbital along the axis of Vzz holds 0.53 electrons, and the two across it 0.68 each on average. These counts move charge from anions to cations, so they compare only between sites with like neighbours, and to about 0.03 electron. In our tests an imbalance of under 0.2 electron followed the gradient poorly.", "At La and Sn, a coarser mesh of k-points may change the gradient by up to a quarter, or by 0.04 × 10²¹ V/m² where it is small."]}, "run_times": {"this_property": ["r²SCAN single point with electric field gradients, 2 runs (16 atoms): 19 s (216 k-points) and 28 s (420 k-points) on 16 vCPUs (AMD EPYC).", "r²SCAN single point (16 atoms, 216 k-points): 24 s on 16 vCPUs (AMD EPYC).", "Together these used 19 vCPU-minutes."]}}